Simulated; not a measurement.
{"formula": "CdSc2S4", "space_group": "Fd-3m", "property": "the band gap as a Kohn–Sham gap plus an explicit derivative discontinuity", "method": {"name": "the GLLB-SC potential, starting from the crystal as relaxed in r²SCAN", "program": "GPAW 26.7.0", "run_in": "GLLB-SC", "in_general": "Kuisma and colleagues' potential (2010) models exact exchange, and jumps when an electron is added. It runs self-consistently on the ground state's structure, in any antiferromagnetic order, without spin–orbit coupling. Against measured gaps (Tran and Blaha's list, 2017), at measured cells, ours err by 0.35 eV without bias for 29 common s–p semiconductors. They average 0.8 eV too high for 19 wide-gap insulators, and 0.9 too low for four copper(I) compounds. GPAW gives the levels and the discontinuity, and our own scripts find the band edges. Any check in JDFTx uses pseudopotentials from an atomic solver of our own, since it can't read GPAW's files."}, "structure": {"origin_choice": 2, "cell": {"a": 10.774}, "sites": [["Cd", "8a", 0.125, 0.125, 0.125], ["Sc", "16d", 0.5, 0.5, 0.5], ["S", "32e", 0.2603, 0.2603, 0.2603]], "relaxed_in": "r²SCAN", "starting_structure": "a calculated one from the Materials Project"}, "values": {"band_gap_in_GLLB-SC_in_eV": 2.18, "excess_of_the_least_direct_gap_over_the_band_gap_in_GLLB-SC_in_eV": 0}, "notes_on_the_results": {"notes": ["Band gap in GLLB-SC, by GPAW, on the structure that r²SCAN gave: 2.18 eV, direct, at Γ.", "The Kohn–Sham levels lie 1.56 eV apart, and the derivative discontinuity raises the empty ones by 0.62 eV.", "Band gap in r²SCAN itself, by our DFT code in the ground state: 1.36 eV, direct, at Γ."]}, "run_times": {"this_calculation": ["GPAW, GLLB-SC ground state and band-edge search (14 atoms, 3×3×3 k-mesh): 11 min on 16 vCPUs (AMD EPYC)."]}}